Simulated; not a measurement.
{"formula": "YPd5Ga2", "space_group": "I4/mmm", "property": "surface energy and work function", "of": {"face": "(1 0 1)", "termination": "half a plane of Pd, with Pd at 0.57 Å and Ga at 0.98 Å beneath it as cut"}, "method": {"name": "r²SCAN on a slab", "program": "dft", "known_error": "In our r²SCAN tests, work functions were 0.2 eV too low on average and up to 0.7 (37 faces of 16 crystals), and five elements' mean surface energies within 21% of measurement; compounds' are untested."}, "notes": ["The surface stress is rough: in our test on one face of a metal, it went from 0.8 to 1.9 N/m with the mesh and the thickness.", "The cut leaves half of one plane on each side, and a face that ends in a whole plane can have very different values.", "The cut breaks 25.1 Pd–Pd (2.92 to 2.97 Å), 12.5 Pd–Ga (2.57 to 2.64 Å), 12.5 Y–Pd (2.92 to 2.97 Å) and 6.3 Ga–Ga (2.92 Å) bonds per nm², for the two new faces together.", "The slab is bare and stoichiometric. A learned potential (PET-OMat) chose its cut and starting positions, from which r²SCAN relaxed it. A reconstruction may have been missed, and no other thickness was tried."], "values": {"surface_energy_J_per_m2": 1.45, "work_function_eV": 4.38, "tensile_surface_stress_averaged_over_directions_N_per_m": 1.7, "outer_atoms_move_out_from_slab_middle_A": {"Pd": -0.2}}, "structure": {"cell": {"a": 4.124, "c": 14.904}, "sites": [["Y", "2a", 0, 0, 0], ["Pd", "2b", 0, 0, 0.5], ["Pd", "8g", 0, 0.5, 0.1433], ["Ga", "4e", 0, 0, 0.2542]], "relaxed_in": "r²SCAN", "starting_structure": "a calculated one, made by putting other elements into a structure from the Materials Project or the Crystallography Open Database and relaxing it with the learned potential PET-OMat", "slab": {"atoms": 48, "thickness_A": 11.9, "surface_cell": {"a": 8.0, "b": 8.25, "gamma": 75.1}}}, "ground_state": {"method": "r²SCAN", "program": "dft", "energy_above_hull_meV_per_atom": 10, "magnetic_order": "none"}, "notes_on_the_results": {"notes": ["Another cut of this face gives 1.47 J/m², as the mean of its two sides."]}, "run_times": {"this_property": ["The learned potential PET-OMat, first guess at the structure, which DFT may not use (8 atoms): 8 s on 4 vCPUs (AMD EPYC).", "The learned potential PET-OMat, screening and relaxations of candidate slabs, 3 runs (at most 112 atoms): from 31 s (1 face) to 3.1 min (14 faces) on 16 vCPUs (AMD EPYC), summing to 4.2 min.", "r²SCAN relaxation in a fixed cell, 4 runs (cell with vacuum): from 19 s (16 atoms, 81 k-points, 4 steps) to 4.3 min (48 atoms, 25 k-points, 4 steps) on 16 vCPUs, summing to 8.2 min.", "r²SCAN single point, 6 runs: from 10 s (16 atoms, 196 k-points, cell with vacuum) to 3.0 min (48 atoms, 49 k-points, cell with vacuum) on 16 vCPUs, summing to 12 min.", "r²SCAN single point, 2 runs (8 atoms): 2.1 min (1,764 k-points) and 2.5 min (1,666 k-points) on 4 vCPUs (Intel Xeon).", "Together these used 6.8 vCPU-hours.", "These runs were for 4 cuts of its faces together."]}}